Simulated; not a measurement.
{"formula": "MoRhPd2", "space_group": "P4mm", "property": "electric field gradients and quadrupole couplings", "method": {"name": "r²SCAN", "program": "our DFT code", "known_error": "In our tests on 74 crystals, 83 quadrupole couplings of various elements lay typically 10% from the measured ones, and within 25% four times in five, though small ones can be far off."}, "notes": ["The gradients are for atoms at rest. Vzz is the tensor's principal value of largest size. A coupling is the size of eQVzz/h, for the isotope's tabulated quadrupole moment Q (Stone, IAEA, INDC(NDS)-0833, 2021). A site's number counts its element's sites in the structure's order."], "caution": "Some of these results are doubtful; see the notes after them.", "values": {"sites": {"Mo": {"Vzz_1e21_V_per_m2": 0.94, "asymmetry": 0.0, "Vzz_axis": "along c", "isotope": "95Mo", "quadrupole_coupling_size_MHz": 0.502, "highest_NQR_line_MHz": 0.151}, "Rh": {"Vzz_1e21_V_per_m2": 3.97, "asymmetry": 0.0}, "Pd1": {"Vzz_1e21_V_per_m2": 0.57, "asymmetry": 0.0, "isotope": "105Pd", "quadrupole_coupling_size_MHz": 9.05, "highest_NQR_line_MHz": 2.72}, "Pd2": {"Vzz_1e21_V_per_m2": 2.98, "asymmetry": 0.0, "isotope": "105Pd", "quadrupole_coupling_size_MHz": 47.6, "highest_NQR_line_MHz": 14.3}}}, "structure": {"cell": {"a": 2.749, "c": 7.802}, "sites": [["Mo", "1a", 0, 0, 0], ["Rh", "1b", 0.5, 0.5, 0.2286], ["Pd", "1a", 0, 0, 0.4879], ["Pd", "1b", 0.5, 0.5, 0.7493]], "relaxed_in": "r²SCAN", "starting_structure": "a calculated one from the Alexandria database"}, "ground_state": {"method": "r²SCAN", "program": "our DFT code", "energy_above_hull_meV_per_atom": 50, "magnetic_order": "none"}, "notes_on_the_results": {"notes": ["By Löwdin's projections, Mo's d orbitals hold 5.15 electrons, and dxy + dx²−y² − (dxz + dyz)/2 − dz² is +0.19, with z along the axis of Vzz. These counts move charge from anions to cations, so they compare only between sites with like neighbours, and to about 0.03 electron. A positive imbalance makes Vzz more positive, but uneven p orbitals, which aren't counted, often outweigh it.", "The gradient at Pd1 and Pd2 is what is left of large parts that cancel. In our repeats of gradients over 0.3 × 10²¹ V/m² that passed our other checks, our DFT code's and VASP's sizes differed by over a quarter at 3 of 36 sites of Pd and 12 of 55 of Pt.", "At Rh, Pd1 and Pd2, a coarser mesh of k-points may change the gradient by up to a quarter, or by 0.04 × 10²¹ V/m² where it is small."]}, "run_times": {"this_property": ["Our DFT code, r²SCAN single point with electric field gradients (4 atoms, 16,820 k-points): 27 s on 16 vCPUs (AMD EPYC).", "Our DFT code, r²SCAN single point with electric field gradients (4 atoms, 6,776 k-points): 53 s on 4 vCPUs (Intel Xeon).", "Our DFT code, r²SCAN single point (4 atoms, 3,468 k-points): 40 s on 4 vCPUs (Intel Xeon).", "Together these used 13 vCPU-minutes."]}}